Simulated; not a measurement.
{"formula": "LiYO2", "space_group": "P2_1/c", "property": "orbital make-up of the electronic states", "method": {"name": "r²SCAN, with Löwdin's projections of the states", "program": "our DFT code", "known_error": "In our tests on 61 crystals, our DFT code and VASP agreed within 0.05 eV on a centre and 1 point on a share nine times in ten, but another choice of orbitals often changes a share by 10 to 60% of itself, and typically moves a centre by 0.1 eV, or by 0.3 for an early metal's d and 0.7 for a metal's p."}, "notes": ["Our DFT code projects the states on free atoms' orbitals, made orthogonal by Löwdin's method, and our own script averages over energy, so counts and shares are approximate.", "A shell's centre is the mean energy of the middle 80% of its filled states, over all its element's atoms, and its marks are the means around their 10% and 90% points. Its count includes its share of the bonds, so a formally empty shell has one too.", "What a shell has below the lowest energy that is counted, as in the 2s bands of N, O and F, is left out, so its count can be short.", "Energies are from the valence-band top, and states are counted down to −12 eV. A shell may have gaps between its marks, so its centre is a mean and needn't be a level. Weight in a distant band can pull a mark far out, and the centre too.", "The shares of the highest filled and the lowest empty state are means over any states that are degenerate with them. Those within 0.3 eV can differ, since a flatter band nearby can outweigh that state.", "The d shell of Y is wide enough to take in part of the neighbours' states, so its weight in the filled states can be too high.", "The remaining notes are on the crystal's structure and ground state.", "A real form can lie above another if it is made at high pressure or temperature. DFT can also misrank two forms, as r²SCAN puts rutile above anatase, and hcp Co above bcc.", "The gap in r²SCAN is typically 20 to 30% too narrow, by our tests."], "caution": "Some of these results are doubtful; see the notes after them.", "values": {"filled_shells": {"Y 4d": {"electrons_per_atom": 1.3, "centre_eV": -1.91, "lower_mark_eV": -2.6, "upper_mark_eV": -1.0}, "O 2p": {"electrons_per_atom": 5.1, "centre_eV": -1.34, "lower_mark_eV": -2.4, "upper_mark_eV": -0.4}}, "shares_within_0.3_eV_of_the_valence_band_top_percent": {"O 2p": 95, "Y 4d": 1, "the rest": 3}, "shares_within_0.3_eV_of_the_conduction_band_bottom_percent": {"O 2p": 3, "Y 4d": 2, "the rest": 95}, "shares_of_the_highest_filled_state_percent": {"O 2p": 96, "Y 4d": 1, "the rest": 3}, "shares_of_the_lowest_empty_state_percent": {"Y 4d": 1, "the rest": 99}}, "structure": {"cell": {"a": 6.2, "b": 6.099, "c": 6.31, "beta": 119.65}, "sites": [["Li", "4e", 0.203, 0.1596, 0.4259], ["Y", "4e", 0.2693, 0.6321, 0.5254], ["O", "4e", 0.0487, 0.6063, 0.7371], ["O", "4e", 0.4839, 0.1772, 0.1458]], "relaxed_in": "r²SCAN", "starting_structure": "a calculated one from the Materials Project"}, "ground_state": {"method": "r²SCAN", "program": "our DFT code", "energy_above_hull_meV_per_atom": 15, "magnetic_order": "none"}, "notes_on_the_results": {"notes": ["The rest of the states lies in shells that aren't named, such as most elements' outer s, or in no orbital, as between the atoms. At the conduction-band bottom it is so large that the named shells are a poor description. Most metals' empty p shells aren't projected on, so their neighbours' counts and shares take in part of that weight.", "The remaining notes are on the crystal's structure and ground state.", "The crystal lies 15 meV per atom above another structure of this formula, one built by analogy with a form of LiDyO₂, in space group Pnma."]}, "run_times": {"this_property": ["Our DFT code, r²SCAN single point with density of states (16 atoms, 100 k-points, 900-point k-mesh for the density of states): 22 s on 16 vCPUs (AMD EPYC)."]}}